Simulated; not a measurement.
{"formula": "BiTiSbO6", "space_group": "P312", "property": "refractive index and optical absorption", "method": {"name": "r²SCAN by independent particles, moved to HSE06's gap, without excitons, local fields, phonons or spin–orbit coupling", "program": "dft", "known_error": "In our tests on 54 crystals with direct gaps over 1.2 eV, it missed the refractive index measured below the gap by 3% on average, while Abbe numbers were about a quarter too high, and absorption near the edge was often only half the measured."}, "notes": ["If p, d or f levels of Bi and Sb form a band edge, spin–orbit coupling mixes them, which can brighten a weak or forbidden transition, though not one that parity forbids, and can shrink the spread between polarisations.", "The onsets share the error of HSE06's gap. In our tests on 25 oxides of early transition metals to which it gave 2 to 4 eV, HSE06 missed the measured gap, mostly an edge of absorption, by 0.4 eV on average, and was usually too wide.", "The remaining notes are on the crystal's structure and ground state.", "With spin–orbit coupling a gap in r²SCAN is usually too narrow, so it needn't be nearer the real one than the gap without."], "caution": "Some of these results are doubtful; see the notes after them.", "values": {"refractive_index_at_long_wavelengths": 2.23, "electronic_permittivity": 4.95, "refractive_index_at_589_nm": 2.31, "refractive_index_at_589_nm_by_polarisation": {"across c": 2.32, "along c": 2.29}, "birefringence_at_long_wavelengths": 0.037, "birefringence_at_589_nm": 0.03, "abbe_number": 19, "onset_of_direct_absorption_at_1_per_μm_eV": 3.8, "onset_above_band_gap_eV": 0.67, "onset_of_direct_absorption_at_10_per_μm_eV": 4.07, "direct_absorption_at_589_nm_per_μm": 0, "efficiency_of_an_ideal_solar_cell_0.5_μm_thick_by_direct_absorption_percent": 1.3}, "structure": {"cell": {"a": 5.231, "c": 4.961}, "sites": [["Bi", "1a", 0, 0, 0], ["Ti", "1d", "1/3", "2/3", 0.5], ["Sb", "1f", "2/3", "1/3", 0.5], ["O", "6l", 0.0022, 0.3715, 0.2825]], "relaxed_in": "r²SCAN", "starting_structure": "a calculated one, made by putting other elements into a structure from the Materials Project or the Crystallography Open Database and relaxing it with the learned potential PET-OMat"}, "ground_state": {"method": "r²SCAN", "program": "dft", "energy_above_hull_meV_per_atom": 27, "magnetic_order": "none"}, "notes_on_the_results": {"notes": ["Every transition is moved up by 0.92 eV, which makes the least direct gap 3.13 eV, as in HSE06. That is also its band gap.", "The transition across r²SCAN's least direct gap, at A, is weak: its Kane energy 2|p|²/m is 0.32 eV, as a mean over polarisations (0.00 across c and 0.96 along c). The first transition at that point whose mean Kane energy is 1 eV or more lies 1.78 eV higher.", "Direct absorption that is under 1 per μm, but can still matter in a thick piece, begins at the least direct gap of 3.13 eV.", "Some polarisation reaches 1 per μm at 3.21 eV, and at 3.81 eV all of them do, a spread of 0.60 eV. By axis, it is first reached at 3.81 eV across c and 3.21 eV along c. In between, the strongest absorption falls back to 1.3 per μm, at 3.78 eV.", "Up to 10 eV, the mean ε₂, smoothed, has peaks of 7.0 at 5.8 eV, 6.4 at 6.8 eV and 5.9 at 8.0 eV.", "Sunlight (AM1.5G) offers 1.3 mA/cm² above the band gap of 3.13 eV, of which a film 500 nm thick on a mirror, with no reflection at its front, absorbs 0.5. With only the radiative loss of a perfect absorber with that gap, a film's efficiency would be 1.3%.", "Spin–orbit coupling, which is left out, narrows the least direct gap by 0.21 eV, and may move the onsets by as much.", "The remaining notes are on the crystal's structure and ground state.", "Without spin–orbit coupling, a wide gap in r²SCAN of an oxide of Bi is typically within about 10% of the measured edge of absorption."]}, "run_times": {"this_property": ["HSE06 single point with band energies (9 atoms, 96 k-points, bands at 1 k-point): 18 s on 16 vCPUs (AMD EPYC).", "r²SCAN single point with independent-particle optics, 2 runs (9 atoms, 150 k-points): 10 s (1 k-point for the optics, 19 empty bands) and 2.2 min (32 empty bands) on 4 vCPUs (AMD EPYC).", "Together these used 14 vCPU-minutes."]}}